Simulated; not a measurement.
{"formula": "FeSnF4", "space_group": "P-1", "property": "electric field gradients and quadrupole couplings", "method": {"name": "r²SCAN+U (U = 2.5 eV on Fe)", "program": "dft", "known_error": "In our tests on 74 crystals, none a known magnet or with a U, 83 quadrupole couplings lay typically 10% from the measured ones, but small ones can be far off, and in four salts with nearly degenerate d orbitals Fe's Mössbauer splittings were mostly 1.6 to 3 times too large."}, "notes": ["The gradients are for atoms at rest. Vzz is the tensor's principal value of largest size. A site's number counts its element's sites in the structure's order.", "Spin–orbit coupling is left out, which can move the gradients at and beside Sn. In our tests it moved some heavy elements' by next to nothing, and Bi's in Bi₂Se₃ by over half.", "The gradients are those of the magnetic state, whose order, uneven filling of the orbitals or slight distortion can give a site a gradient or an asymmetry that the structure's symmetry forbids. Where it makes a site's atoms differ, the largest is given.", "The remaining notes are on the crystal's structure and ground state.", "In our tests on five chlorides and bromides, the gap in r²SCAN with a U was up to 1.5 eV too narrow. We have tested no fluoride, whose gap may be several eV too narrow.", "r²SCAN+U can choose the wrong magnetic order, or give one to a crystal that really has none."], "caution": "Some of these results are doubtful; see the notes after them.", "structure": {"cell": {"a": 5.11, "b": 5.433, "c": 6.808, "alpha": 71.26, "beta": 69.96, "gamma": 89.39}, "sites": [["Fe", "1a", 0, 0, 0], ["Fe", "1e", 0.5, 0.5, 0], ["Sn", "2i", 0.2339, 0.7371, 0.5365], ["F", "2i", 0.017, 0.9805, 0.3141], ["F", "2i", 0.1756, 0.4656, 0.3169], ["F", "2i", 0.2311, 0.349, 0.873], ["F", "2i", 0.3699, 0.8368, 0.8727]], "relaxed_in": "r²SCAN+U (U = 2.5 eV on Fe)", "starting_structure": "a calculated one from the Alexandria database"}, "values": {"sites": {"Fe1": {"Vzz_1e21_V_per_m2": 16.5, "asymmetry": 0.31}, "Fe2": {"Vzz_1e21_V_per_m2": 14.2, "asymmetry": 0.25}, "Sn": {"Vzz_1e21_V_per_m2": -18.9, "asymmetry": 0.28}, "F1": {"Vzz_1e21_V_per_m2": -6.7, "asymmetry": 0.3, "Vzz_axis": "at 89° to its shortest bond (to Fe)"}, "F2": {"Vzz_1e21_V_per_m2": -6.81, "asymmetry": 0.92, "Vzz_axis": "at 90° to its shortest bond (to Sn)"}, "F3": {"Vzz_1e21_V_per_m2": -5.74, "asymmetry": 0.74, "Vzz_axis": "at 88° to its shortest bond (to Fe)"}, "F4": {"Vzz_1e21_V_per_m2": 5.68, "asymmetry": 0.45, "Vzz_axis": "at 23° to its shortest bond (to Fe)"}}}, "ground_state": {"method": "r²SCAN+U", "program": "dft", "energy_above_hull_meV_per_atom": 17, "magnetic_order": "antiferromagnetic"}, "notes_on_the_results": {"notes": ["By Löwdin's projections, F1's p orbital along the axis of Vzz holds 1.96 electrons, and the two across it 1.85 each on average; F2's p orbital along the axis of Vzz holds 1.95 electrons, and the two across it 1.85 each on average; F3's p orbital along the axis of Vzz holds 1.96 electrons, and the two across it 1.88 each on average. These counts move charge from anions to cations, so they compare only between sites with like neighbours, and to about 0.03 electron. In our tests an imbalance of under 0.2 electron followed the gradient poorly.", "Where the asymmetry is near 1, Vzz's sign and axis say little.", "The remaining notes are on the crystal's structure and ground state.", "The electrons with a U may settle in several states, and this is the lowest that a search found in this cell."]}, "run_times": {"this_property": ["r²SCAN+U single point with electric field gradients (24 atoms, 144 k-points, spin-polarised): 50 s on 16 vCPUs (AMD EPYC).", "r²SCAN+U single point (24 atoms, 144 k-points, spin-polarised): 73 s on 16 vCPUs (AMD EPYC).", "Together these used 33 vCPU-minutes."]}}